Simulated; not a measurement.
{"formula": "Sr5Sn2P6", "space_group": "Pbam", "property": "Seebeck coefficient against doping and temperature", "of": {"carriers": "electrons"}, "method": {"name": "Boltzmann equation at a constant relaxation time, on HSE06's bands with spin–orbit coupling, as our own script fitted them to its levels and r²SCAN's", "program": "The DFT code and BoltzTraP2 26.3.1", "known_error": "In our tests on 16 doped crystals with gaps under 1 eV in r²SCAN, it missed 66 measured coefficients by 20 μV/K in the median, and nine in ten by under 70. Our checks add no k-points between the lines that a note describes, so a value can occasionally be off by several times what they show, above all where many bands cross near an edge, as in a supercell."}, "notes": ["Each mass is that of one parabolic band with as many electrons and the same conductivity or Seebeck coefficient. Those are of the electrons alone, and count the undoped crystal's own among them.", "The values without an axis are for grains of all orientations side by side.", "While one sign of carrier conducts, the coefficient depends on how the relaxation time changes with energy, and not on its length. The second set of values has scattering in proportion to the density of states, which in doped crystals missed measurements by more, nearly always falling short, and sometimes had the wrong sign.", "Doping only moves the Fermi level in the static crystal's bands, which is crude at 10²¹ per cm³. Phonon drag and polarons are left out, and whether the crystal can be so doped or so heated isn't calculated."], "caution": "Some of these results are doubtful; see the notes after them.", "structure": {"cell": {"a": 12.171, "b": 13.851, "c": 4.128}, "sites": [["Sr", "2a", 0, 0, 0], ["Sr", "4g", 0.119, 0.2399, 0], ["Sr", "4g", 0.1266, 0.5698, 0], ["Sn", "4h", 0.2158, 0.8963, 0.5], ["P", "4g", 0.1349, 0.8069, 0], ["P", "4h", 0.0789, 0.3953, 0.5], ["P", "4h", 0.1711, 0.0748, 0.5]], "relaxed_in": "r²SCAN+rVV10", "starting_structure": "a calculated one from the Materials Project"}, "values": {"net_doping_per_cm3": [1e+18, 1e+19, 1e+20, 1e+21], "seebeck_coefficient_microvolt_per_K": {"300 K": [-322, -148, -61, null], "600 K": [-437, -250, -118, null], "900 K": [-507, -325, -166, null]}, "seebeck_coefficient_with_scattering_by_density_of_states_microvolt_per_K": {"300 K": [-263, -92, -12, null], "600 K": [-355, -167, -39, null], "900 K": [-416, -226, -75, null]}, "seebeck_coefficient_by_axis_microvolt_per_K": {"a": {"300 K": [-306, -130, -32, null], "600 K": [-399, -210, -65, null], "900 K": [-452, -264, -98, null]}, "b": {"300 K": [-313, -138, -43, null], "600 K": [-413, -224, -77, null], "900 K": [-463, -277, -106, null]}, "c": {"300 K": [-331, -157, -69, null], "600 K": [-454, -267, -134, null], "900 K": [-527, -346, -184, null]}}, "conductivity_over_relaxation_time_1e18_per_ohm_m_s": {"300 K": [0.11, 1.1, 8.3, null], "600 K": [0.098, 0.95, 8.0, null], "900 K": [0.088, 0.85, 7.5, null]}, "conductivity_over_relaxation_time_by_axis_1e18_per_ohm_m_s": {"a": {"300 K": [0.064, 0.55, 2.6, null], "600 K": [0.045, 0.41, 2.3, null], "900 K": [0.033, 0.3, 1.9, null]}, "b": {"300 K": [0.078, 0.7, 4.2, null], "600 K": [0.06, 0.56, 3.7, null], "900 K": [0.046, 0.43, 3.0, null]}, "c": {"300 K": [0.2, 1.9, 18, null], "600 K": [0.19, 1.9, 18, null], "900 K": [0.19, 1.8, 18, null]}}, "undoped_seebeck_coefficient_microvolt_per_K": {"600 K": -304, "900 K": -241}, "undoped_seebeck_coefficient_with_scattering_by_density_of_states_microvolt_per_K": {"600 K": -810, "900 K": -539}, "undoped_seebeck_coefficient_by_axis_microvolt_per_K": {"a": {"600 K": -660, "900 K": -366}, "b": {"600 K": -551, "900 K": -294}, "c": {"600 K": -182, "900 K": -211}}, "undoped_conductivity_over_relaxation_time_1e18_per_ohm_m_s": {"600 K": 0.00032, "900 K": 0.015}, "undoped_conductivity_over_relaxation_time_by_axis_1e18_per_ohm_m_s": {"a": {"600 K": 0.00012, "900 K": 0.0048}, "b": {"600 K": 0.00017, "900 K": 0.0072}, "c": {"600 K": 0.00068, "900 K": 0.033}}, "undoped_carriers_of_each_sign_per_cm3": {"600 K": 2200000000000000.0, "900 K": 1.2e+17}, "fermi_level_above_the_conduction_band_bottom_eV": {"300 K": [-0.03, 0.05, 0.22, null], "600 K": [-0.12, 0.01, 0.2, null], "900 K": [-0.25, -0.06, 0.17, null]}, "conductivity_mass_in_electron_masses": {"300 K": [0.25, 0.27, 0.34, null], "600 K": [0.29, 0.3, 0.35, null], "900 K": [0.33, 0.33, 0.37, null]}, "seebeck_mass_in_electron_masses": {"300 K": [0.26, 0.28, 0.45, null], "600 K": [0.32, 0.34, 0.48, null], "900 K": [0.4, 0.41, 0.51, null]}, "highest_power_factor_over_relaxation_time_1e10_W_per_m_K2_s": {"300 K": 4.1, "600 K": 13, "900 K": 24}, "doping_at_that_power_factor_per_cm3": {"300 K": 3e+20, "600 K": 2e+20, "900 K": 3e+20}, "seebeck_coefficient_at_that_power_factor_microvolt_per_K": {"300 K": -46, "600 K": -86, "900 K": -114}, "with_a_coefficient_of_at_least_100_microvolt_per_K": {"highest_power_factor_over_relaxation_time_1e10_W_per_m_K2_s": {"300 K": 2.5, "600 K": 12}, "doping_at_that_power_factor_per_cm3": {"300 K": 2e+19, "600 K": 2e+20}, "seebeck_coefficient_at_that_power_factor_microvolt_per_K": {"300 K": -101, "600 K": -100}}, "gap_of_these_bands_eV": 1.02}, "ground_state": {"method": "r²SCAN+rVV10", "program": "dft", "energy_above_hull_meV_per_atom": 0, "magnetic_order": "none"}, "notes_on_the_results": {"notes": ["The bands are r²SCAN's, corrected by a fit to HSE06's own levels at 34 k-points. Near the edges the fit misses a point that is left out of it by about 3 meV, on average.", "The bands have a gap of 1.02 eV, against a gap of 0.67 eV in r²SCAN with spin–orbit coupling.", "The sums count the calculated bands' states within 1.2 eV of the band edges, with BoltzTraP2's limit on the Fermi function's argument (fd._FD_XMAX) set to 60. For the second set, our script finds the mean squared velocity at each energy in bins of 0.005 meV, on up to eight randomly shifted k-meshes.", "BoltzTraP2 interpolated the bands from 266 k-points that symmetry leaves distinct, and misses further points near the edges by about 2 meV. The crystal's lattice planes lie up to 13.9 Å apart, so each k-point near a band edge was put on a line of 12 across the zone, at right angles to those planes. As a check, the sums were repeated with lines of half as many, and with a Fourier series that is smoother from one line to the next, each time with other random shifts. That changes the given tables of Seebeck coefficients and conductivities by 2% or less, with a coefficient's size taken as at least 86 μV/K and at most 500.", "The undoped crystal's own electrons and holes change the coefficient by 10 μV/K or more up to 10¹⁸ per cm³ at 900 K, and the second set's often at heavier doping and lower temperature too. Those values hang on the gap, and on giving electrons and holes the same relaxation time.", "The undoped values hang on the gap, and the coefficient above all on the assumption that electrons and holes have the same relaxation time. At 600 K they hold only for a perfect crystal, since a real one's defects can outnumber so few carriers. At 300 K so few carriers cross the gap that they aren't given.", "A null Seebeck coefficient at one doping is where the Fermi level would lie over 0.5 eV beyond the gap, which wasn't calculated.", "The highest power factor is sought among the dopings of 10¹⁷ to 10²¹ per cm³ that give the coefficient the carriers' own sign, and leave the Fermi level within 0.5 eV of the gap. At 300 and 600 K its coefficient is under 100 μV/K in size, so the carriers' own conduction of heat would leave a poor thermoelectric.", "The remaining notes are on the crystal's structure and ground state.", "At its size, the gap in r²SCAN+rVV10 is typically 20 to 40% too narrow, by our tests, and can be under half the real one."]}, "run_times": {"this_property": ["r²SCAN single point (26 atoms, 12 k-points): 13 s on 4 vCPUs (AMD EPYC).", "r²SCAN single point (26 atoms, 81 k-points): 13 s on 16 vCPUs (AMD EPYC).", "r²SCAN single point with band energies, 3 runs (26 atoms, 40 k-points): from 12 s (bands at 15 k-points) to 29 s (bands at 71 k-points) on 16 vCPUs (AMD EPYC), summing to 55 s.", "r²SCAN+SOC single point with band energies, 5 runs (26 atoms, 32 k-points): from 34 s (bands at 4 k-points) to 1.8 min (bands at 48 k-points) on 16 vCPUs, summing to 6.0 min.", "Gaussian-process model of a hybrid's correction to the bands, 3 runs: 1 to 2 s each on 4 vCPUs (Intel Xeon), summing to 4 s.", "HSE06+SOC single point with band energies, 4 runs (26 atoms, 6 k-points, light settings): from 87 s (bands at 6 k-points) to 2.2 min (bands at 9 k-points) on 32 vCPUs (AMD EPYC), summing to 7.5 min.", "r²SCAN+SOC single point with band energies, 2 runs (26 atoms, 32 k-points, bands at 57 k-points): 3.3 to 3.6 min each on 16 vCPUs (Intel Xeon).", "BoltzTraP2, band interpolation and Boltzmann transport, 3 runs (26 atoms, 20 bands): from 7 s to 7 s (both of those: 266 irreducible k-points) on 4 vCPUs (AMD EPYC), summing to 21 s.", "Together these used 7.8 vCPU-hours."]}}